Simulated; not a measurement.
{"formula": "Li2GeO3", "space_group": "Cmc2_1", "property": "the elastic constants, and the bulk, shear and Young's moduli", "method": {"name": "small strains, starting from the crystal as relaxed in vdW-DF-cx", "program": "VASP 6.6.1", "run_in": "vdW-DF-cx", "as_run": ["VASP strained the relaxed crystal, in vdW-DF-cx."], "in_general": "The cell is strained slightly along each independent direction, its atoms are relaxed, and the elastic constants are read from the stresses, in the ground state's own method and magnetic order. The moduli are Hill's means for a dense polycrystal at 0 K. They say how a perfect crystal gives at first, and nothing of when it yields or breaks. Our DFT code, VASP or ABINIT gives the forces and stresses, and our own scripts fit the constants to them. Outside our DFT code they also relax the atoms, and they correct VASP's stress for its cutoff."}, "notes": ["VASP strained the relaxed crystal, in vdW-DF-cx."], "values": {"bulk_modulus_in_GPa": 71, "shear_modulus_in_GPa": 41, "Young's_modulus_in_GPa": 102}, "structure": {"cell": {"a": 9.667, "b": 5.494, "c": 4.874}, "sites": [["Li", "8b", 0.1744, 0.1586, 0], ["Ge", "4a", 0, 0.3216, 0.4928], ["O", "4a", 0, 0.3639, 0.866], ["O", "8b", 0.1531, 0.1825, 0.4002]], "relaxed_in": "vdW-DF-cx", "starting_structure": "a measured one from the Crystallography Open Database"}, "notes_on_the_results": {"notes": ["Elastic constants in GPa (atoms relaxed under strains of about 1%, x along a and y in the plane of a and b): C₁₁ = 127, C₁₂ = 46.6, C₁₃ = 47.4, C₂₂ = 114, C₂₃ = 43.3, C₃₃ = 124, C₄₄ = 50.8, C₅₅ = 43.3, C₆₆ = 34.5.", "A polycrystal, by Hill's mean: bulk modulus 71.0 GPa, shear modulus 40.6 GPa, Young's modulus 102 GPa, Poisson's ratio 0.26."]}, "run_times": {"this_calculation": ["The learned potential PET-OMat, finite-difference Hessian to precondition DFT's relaxation, 7 runs (12 atoms): 9 to 13 s each on 4 vCPUs (AMD EPYC), summing to 82 s.", "VASP, vdW-DF-cx relaxation in a fixed cell for the elastic constants, 7 runs (12 atoms, 144 k-points): from 2.2 min (2 steps) to 3.7 min (3 steps) on 16 vCPUs (AMD EPYC), summing to 21 min.", "Together these used 5.8 vCPU-hours."]}}